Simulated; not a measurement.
{"formula": "TlBiCdTe3", "space_group": "P2_1/m", "property": "relaxed structure and formation energy", "method": {"name": "r²SCAN+rVV10", "program": "dft"}, "notes": ["A learned potential took the relaxation's first steps, and DFT finished it. No distortion of lower symmetry was looked for, except any that an order of spins or orbitals brings, so the crystal may be unstable against one.", "The values with spin–orbit coupling rest on a further run, with no atom moved. All the others leave it out. In our tests on four compounds of Pb, formation energies lay 0.12 eV per atom below measured enthalpies on average without the coupling, and 0.03 below with it.", "The hull is built from a list of measured and predicted phases of these elements, in the same method. Most of those were relaxed by a learned potential and then loosely by DFT, which in a few left the potential's cell as it was.", "Without spin–orbit coupling, which lowers free atoms of Tl, Pb, Bi and Po, the cohesive energy is too high.", "A label such as Te1 counts that element's sites, in the structure's order.", "Our list of phases has no other structure of this formula, so none was compared.", "Its two gaps alone don't show whether spin–orbit coupling has inverted the bands.", "Without spin–orbit coupling, the gap in r²SCAN+rVV10 of a compound of Pb, Bi or Po can be far wider than the real one, as it is in PbTe and Bi₂Te₃.", "With spin–orbit coupling a gap in r²SCAN+rVV10 is usually too narrow, unless the bands are inverted, so it needn't be nearer the real one than the gap without."], "values": {"formation_energy_eV_per_atom": -0.369, "energy_above_hull_meV_per_atom": 34, "cohesive_energy_eV_per_atom": 2.66, "band_gap_eV": 1.46, "gap_is_direct": false, "least_direct_gap_eV": 1.48, "density_g_per_cm3": 7.3, "volume_Å3_per_atom": 34.45, "magnetic_order": "none", "formation_energy_with_spin_orbit_eV_per_atom": -0.307, "band_gap_with_spin_orbit_eV": 0.75, "least_direct_gap_with_spin_orbit_eV": 0.76, "dimensions_of_bonding": 3, "is_polar": false, "nearest_neighbours_Å": {"Cd–Te": 2.82, "Bi–Te": 2.98, "Tl–Te": 3.38}, "neighbours": {"Tl": "7 Te at 3.38 to 3.67 Å", "Bi": "6 Te at 2.98 to 3.42 Å [BiTe₆ octahedron, uneven bonds, angles 83 to 93°]", "Cd": "4 Te (1 at 2.82, 2 at 2.87 and 1 at 2.95 Å) and 2 Cd at 3.27 Å [CdTe₄ tetrahedron, angles 105 to 112°]", "Te1": "1 Cd at 2.82 Å, 2 Bi at 3.13 Å and 3 Tl (2 at 3.52 and 1 at 3.54 Å)", "Te2": "3 Bi (1 at 2.98 and 2 at 3.18 Å) and 2 Tl at 3.38 Å", "Te3": "3 Cd (2 at 2.87 and 1 at 2.95 Å), 1 Bi at 3.42 Å and 2 Tl at 3.67 Å"}, "shortest_distances_of_other_pairs_Å": {"Bi–Cd": 3.84}, "lowest_mixture_of_other_formulas": [{"formula": "TlBiTe2", "space_group": "R-3m", "share_of_atoms": 0.667, "formation_energy_eV_per_atom": -0.345, "structure_is_from": "the Materials Project"}, {"formula": "CdTe", "space_group": "F-43m", "share_of_atoms": 0.333, "formation_energy_eV_per_atom": -0.517, "structure_is_from": "the Materials Project"}], "energy_above_that_mixture_meV_per_atom": 34}, "structure": {"cell": {"a": 9.148, "b": 4.541, "c": 10.222, "beta": 103.21}, "sites": [["Tl", "2e", 0.1963, 0.25, 0.239], ["Bi", "2e", 0.6711, 0.25, 0.1289], ["Cd", "2e", 0.0853, 0.25, 0.6051], ["Te", "2e", 0.0976, 0.25, 0.8835], ["Te", "2e", 0.5586, 0.25, 0.8312], ["Te", "2e", 0.7632, 0.25, 0.4727]], "relaxed_in": "r²SCAN+rVV10", "before_relaxation": {"source": "a calculated one from the Alexandria database", "space_group": "P2_1/m", "cell": {"a": 9.403, "b": 4.573, "c": 10.415, "beta": 103.65}, "sites": [["Tl", "2e", 0.1973, 0.25, 0.2338], ["Bi", "2e", 0.6707, 0.25, 0.1314], ["Cd", "2e", 0.0848, 0.25, 0.6051], ["Te", "2e", 0.1013, 0.25, 0.8826], ["Te", "2e", 0.5573, 0.25, 0.8358], ["Te", "2e", 0.7671, 0.25, 0.4729]]}}, "notes_on_the_results": {"notes": ["Through its 7 Te, Tl shares faces with 2 Tl, edges with 2 Tl, 4 Bi and 3 Cd, and corners with 6 Bi and 3 Cd. Through its 6 Te, Bi shares edges with 4 Tl, 4 Bi and 2 Cd, and corners with 6 Tl and 1 Cd. Through its 4 Te, Cd shares edges with 3 Tl, 2 Bi and 2 Cd, and corners with 3 Tl, 1 Bi and 2 Cd (Cd–Te–Cd 105°).", "The formation energy is relative to hcp Tl, rhombohedral Bi, hcp Cd and trigonal Te.", "No moments survive from a start with parallel spins.", "The band gap is indirect, from a point near k = (0.16, 0, −0.22) to a point near k = (0.17, 0, −0.5). At their nearest, the two edges' k-points lie 0.18 Å⁻¹ apart. The least direct gap lies at a point near k = (0.16, 0, −0.19). Here k is in the reciprocal axes of the conventional cell."], "on_the_method": {"known_error": "On compounds with a large volume per atom in our tests, it missed measured formation enthalpies by 0.06 eV per atom and volumes by 1.7% on average. Its competing phases and elements may have used any of our builds. Put on one zero, their energies agreed within 0.13 meV per atom in nine of ten, but about one magnetic run in fifty ended in another state."}}, "run_times": {"relaxation_and_ground_state": ["The learned potential PET-MAD, first guess at the structure, which DFT may not use (12 atoms): 13 s on 4 vCPUs (Intel Xeon).", "r²SCAN+rVV10 single point, 2 runs (12 atoms): 18 s (18 k-points) and 32 s (24 k-points, spin-polarised) on 4 vCPUs (Intel Xeon).", "r²SCAN+rVV10 relaxation, 2 runs (12 atoms): 21 s (24 k-points, 10 steps) and 22 s (96 k-points, 5 steps) on 16 vCPUs (Intel Xeon).", "r²SCAN+rVV10 single point with band energies, 5 runs (12 atoms, 30 k-points): from 9 s (bands at 20 k-points) to 20 s (bands at 70 k-points) on 16 vCPUs (Intel Xeon), summing to 66 s.", "r²SCAN+rVV10+SOC single point with band energies, 2 runs (12 atoms, 18 k-points): 27 s (bands at 16 k-points) and 28 s (with a search for the band edges over many further k-points) on 16 vCPUs (Intel Xeon).", "Together these used 48 vCPU-minutes."]}}